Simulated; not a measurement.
{"formula": "BaNb2O6", "space_group": "C222_1", "property": "barrier to an ion's migration", "of": {"ion": "O", "charge": -2, "mechanism": "vacancy", "path": "the easiest"}, "method": {"name": "HSE06 in a supercell, on paths from nudged elastic bands in the learned potential PET-MAD", "program": "The DFT code, with UPET 0.3.1 and ASE 3.30 for the paths", "known_error": "In our tests on 21 barriers of charged defects in insulators, nearly all of them vacancies, HSE06 missed the measured one by 0.16 eV on average and was too low in 17, where r²SCAN missed by 0.13 eV."}, "notes": ["The barrier is the least energy, above the lowest form of one isolated vacancy, at which the hops that were found join into an endless path. The energy to make the vacancy, its binding to other defects, and zero-point motion are left out.", "The supercell has 108 atoms and repeats every 10.3 Å, with the crystal's lattice held. The vacancy is made by removing O²⁻, against a uniform background charge, so no polaron goes with it. The lattice is r²SCAN's, and HSE06's own could give another barrier. The potential has no notion of charge, so its own energies may be those of another charge.", "The potential's own figures come from structures that the learned potential PET-MAD relaxed and DFT didn't. The potential was trained on r²SCAN, and has no notion of charge.", "HSE06 samples the supercell's whole zone with one special k-point.", "An element's sites are numbered in the order in which the structure lists them.", "The search follows a limited number of forms and hops, and can miss a lower path.", "Fixed settings of the search for hops, unless a run says otherwise: BFGS relaxes the defect's forms to 0.015 eV/Å or for 150 steps, whichever comes first. Each hop is first relaxed halfway along, in up to 5 of the roomiest ways past the atoms in between. Only hops that may bear on a barrier, and a few more, get a band, by one of those ways. Another way gets one only if its middle lies below that band's top, so a lower way can be missed. A band starts with 5 to 9 images between its ends, and has springs of 1 eV/Å² and the improved tangent. FIRE moves it to 0.3 eV/Å or for 25 steps, and then, with its top image climbing and looser limits for the others, to 0.04 eV/Å or for 80 steps. A band that passes a resting place is split there. A top image that hasn't settled is then moved on its own, by BFGS. A hop is given up if its ends relax to other places, if over 0.12 eV/Å is left on its top image, or if an atom jumps over 2.2 Å between images. In a larger cell BFGS relaxes each form and saddle to 0.01 eV/Å or for 110 steps, with a saddle kept from moving along its unstable mode, or along its band if none is found. It counts as lost there if its fastest atom's distance to one of its 4 nearest neighbours changes by over 0.3 Å. Any band still running 120 minutes into the search is stopped, and so is any relaxation at 180 minutes.", "Fixed settings of the denser bands in PET-MAD: up to 12 hops that still have no saddle, and may decide the easiest path or the barrier that was asked for, get such bands from two starts, and keep the lower. Those have 7 to 35 images between their ends, whatever number the run has set, and springs of 5 eV/Å². FIRE moves them whole for up to 250 steps, and only then do their top images climb, by BFGS. They are given up 220 minutes into the search, and in this potential the search's other two limits on time are 180 minutes longer than usual.", "Fixed settings of DFT's correction of a hop: it takes up to 10 quasi-Newton steps, which start from the potential's force constants and move no atom over 0.2 Å. They end once the next is predicted to change the energy by under 0.02 eV, or 0.06 after the last that is allowed, and that change is added. A saddle whose first forces reach 0.15 eV/Å (rms) is also tested by a step off it, if any step is left. HSE06 takes its own such steps after the semilocal functional's, from that one's geometry and force constants wherever it has settled the cell.", "The remaining notes are on the crystal's structure and ground state.", "A real form can lie above another if it is made at high pressure or temperature. DFT can also misrank two forms, as r²SCAN puts rutile above anatase, and hcp Co above bcc.", "In a wide-gap oxide of Ti, V, Nb, Ta, Mo or W, the gap in r²SCAN is typically 0 to 15% below the measured edge of absorption, by our tests."], "caution": "Some of these results are doubtful; see the notes after them.", "values": {"barrier_eV": 1.47, "path_crosses_the_crystal": "along c", "hops_calculated_in_DFT": [{"between": "O4 and O4", "length_Å": 2.8, "direction": "along c", "saddle_above_the_lowest_form_eV": 1.18}, {"between": "O4 and O1", "length_Å": 2.75, "saddle_above_the_lowest_form_eV": 1.47}, {"between": "O4 and O2", "length_Å": 2.74, "saddle_above_the_lowest_form_eV": 1.72}], "energy_above_the_lowest_form_eV": {"the form that turned up along a path": 0.0, "O4": 0.23, "O1": 1.47, "O2": 1.59}, "neighbours_of_the_moving_ion": {"at_the_limiting_saddle": "1 Nb at 1.80 Å and 4 O at 2.59 to 3.01 Å", "nearest_other_atom_there": "Nb at 2.60 Å", "nearest_Nb_there_had_they_not_moved": "1.52 Å", "nearest_Nb_when_it_is_on_its_lattice_site": "2 at 1.95 Å"}, "by_the_learned_potential_alone": {"barrier_without_size_correction_eV": 1.34, "energies_along_the_limiting_hop_without_size_correction_eV": [0.17, 0.51, 1.01, 1.27, 1.34, 1.32, 1.29], "limiting_hop_bows_by_Å": 0.0}}, "structure": {"cell": {"a": 7.821, "b": 12.28, "c": 10.34}, "sites": [["Ba", "4b", 0, 0.0735, 0.25], ["Ba", "4b", 0, 0.6304, 0.25], ["Nb", "8c", 0.2284, 0.3617, 0.0722], ["Nb", "8c", 0.2318, 0.1431, 0.9228], ["O", "4a", 0.1979, 0, 0], ["O", "4a", 0.8089, 0, 0], ["O", "8c", -0.0003, 0.3799, 0.4649], ["O", "8c", -0.0021, 0.1589, 0.6146], ["O", "8c", 0.2197, 0.201, 0.3914], ["O", "8c", 0.2147, 0.4189, 0.25], ["O", "8c", 0.2191, 0.2035, 0.1078]], "relaxed_in": "r²SCAN", "starting_structure": "a measured one from the Crystallography Open Database"}, "ground_state": {"method": "r²SCAN", "program": "dft", "energy_above_hull_meV_per_atom": 7, "magnetic_order": "none"}, "notes_on_the_results": {"notes": ["As the potential relaxes it in this supercell, without DFT, the vacancy can rest in several forms. The lowest turned up only along one of the paths, and is at O4. Another, which is 0.17 eV higher, is at O4 too, with the atoms round it relaxed differently. Another, which is 0.59 eV higher, is at O3. Another, which is 1.22 eV higher, is at O5. Another, which is 1.26 eV higher, is at O7.", "The barrier isn't corrected for the strain between the defect and its periodic copies, which is often worth 0.1 eV. The potential's correction, from a cell of 324 atoms (16.1 Å), wasn't applied, since its energies shift there against each other by up to 0.20 eV, which for an anion's vacancy may come from a change of its charge in the potential, and not from strain.", "For comparison, r²SCAN by the DFT code puts the limiting saddle 1.49 eV above the same form of the vacancy, in the same supercell, where HSE06 has 1.47.", "On the vacancy as r²SCAN had relaxed it, HSE06 found forces of 0.28 eV/Å (rms), and took 1 step, which moved atoms by up to 0.06 Å. On the saddle as r²SCAN had relaxed it, HSE06 found forces of 0.29 eV/Å (rms), and took 3 steps, which moved atoms by up to 0.07 Å.", "Of 40 candidate hops, the potential has a finished band for 12. The search dropped 3 of the 40 beforehand, for lying over about 8 eV halfway or for sliding to another resting place. With no correction for the cell's size, it has the limiting hop's top at 1.34 eV. The lowest hops that this calculation left to the potential are one from O4 to O5, of 2.77 Å along ⟨210⟩, with its top at 1.28 eV; one from O4 to O7, of 2.79 Å along ⟨210⟩, at 1.37 eV; one from O3 to O1, of 2.81 Å, at 1.55 eV. Those with no finished band include one from O7 to O1, of 2.74 Å, whose roughly relaxed middle lies at 1.62 eV.", "HSE06's barrier was sought only for the easiest path. In the semilocal functional, the easiest path takes 1.49 eV, and joining hops into one network in all three directions takes 1.88 eV with a size correction, by a calculation that rests partly on structures which only the potential PET-OMat relaxed.", "In the supercell the potential has 1.34 eV for the saddle that limits its own easiest path, and on the same structures, with no atom moved, a second potential, PET-OMat, has 1.50 eV.", "The remaining notes are on the crystal's structure and ground state.", "The crystal lies 7 meV per atom above another structure of this formula, a measured one (COD 1534920) in space group P2_1/c."]}, "run_times": {"this_property": ["HSE06 single point, 20 runs: from 36 s (36 atoms, 8 k-points) to 1.9 min (107 atoms, 1 k-point, charged cell) on 16 vCPUs (AMD EPYC), summing to 29 min.", "r²SCAN single point, 15 runs: from 16 s (36 atoms, 8 k-points) to 44 s (107 atoms, 1 k-point, charged cell) on 4 vCPUs (AMD EPYC), summing to 9.8 min.", "The learned potential PET-MAD, relaxations and nudged elastic bands for a vacancy's hops, then single points of the smaller cell in PET-OMat (107 atoms, at least 12 paths, minima and saddles relaxed again with 323 atoms): 84 min on 16 vCPUs (AMD EPYC).", "The learned potential PET-MAD, finite-difference Hessian to precondition DFT's steps, 7 runs (107 atoms): 2.1 to 3.1 min each on 4 vCPUs (AMD EPYC), summing to 18 min.", "Together these used 32 vCPU-hours."]}}